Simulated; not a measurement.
{"formula": "LiP5", "space_group": "Pna2_1", "property": "orbital make-up of the electronic states", "method": {"name": "r²SCAN, with Löwdin's projections of the states", "program": "our DFT code", "known_error": "In our tests on 61 crystals, our DFT code and VASP agreed within 0.05 eV on a centre and 1 point on a share nine times in ten, but another choice of orbitals often changes a share by 10 to 60% of itself, and typically moves a centre by 0.1 eV, or by 0.3 for an early metal's d and 0.7 for a metal's p."}, "notes": ["Our DFT code projects the states on free atoms' orbitals, made orthogonal by Löwdin's method, and our own script averages over energy, so counts and shares are approximate.", "A shell's centre is the mean energy of the middle 80% of its filled states, over all its element's atoms, and its marks are the means around their 10% and 90% points. Its count includes its share of the bonds, so a formally empty shell has one too.", "Energies are from the valence-band top, and states are counted down to −17 eV. A shell may have gaps between its marks, so its centre is a mean and needn't be a level. Weight in a distant band can pull a mark far out, and the centre too.", "The shares of the highest filled and the lowest empty state are means over any states that are degenerate with them. Those within 0.3 eV can differ, since a flatter band nearby can outweigh that state.", "The rest of the states lies in shells that aren't named, such as most elements' outer s, or in no orbital, as between the atoms. Most metals' empty p shells aren't projected on, so their neighbours' counts and shares take in part of that weight.", "The remaining notes are on the crystal's structure and ground state.", "The gap in r²SCAN is typically 20 to 30% too narrow, by our tests."], "values": {"filled_shells": {"P 3p": {"electrons_per_atom": 3.4, "centre_eV": -3.73, "lower_mark_eV": -9.8, "upper_mark_eV": -0.7}}, "shares_within_0.3_eV_of_the_valence_band_top_percent": {"P 3p": 91, "the rest": 9}, "shares_within_0.3_eV_of_the_conduction_band_bottom_percent": {"P 3p": 72, "the rest": 28}, "shares_of_the_highest_filled_state_percent": {"P 3p": 94, "the rest": 6}, "shares_of_the_lowest_empty_state_percent": {"P 3p": 67, "the rest": 33}}, "structure": {"cell": {"a": 10.52, "b": 6.689, "c": 6.588}, "sites": [["Li", "4a", 0.0781, 0.0373, 0], ["P", "4a", 0.0854, 0.5836, 0.3738], ["P", "4a", 0.0927, 0.5953, 0.858], ["P", "4a", 0.1304, 0.1105, 0.6306], ["P", "4a", 0.1915, 0.4459, 0.1154], ["P", "4a", 0.1919, 0.4214, 0.6154]], "relaxed_in": "r²SCAN", "starting_structure": "a measured one from the Crystallography Open Database"}, "ground_state": {"method": "r²SCAN", "program": "our DFT code", "energy_above_hull_meV_per_atom": 13, "magnetic_order": "none"}, "run_times": {"this_property": ["Our DFT code, r²SCAN single point with density of states (24 atoms, 48 k-points, 486-point k-mesh for the density of states): 51 s on 16 vCPUs (AMD EPYC)."]}}